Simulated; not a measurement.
{"step": "Ir(hfac)(CO)2* → Ir(CO)2* + hfac*", "covered_by": "C2H5*, 7 in the cell, or 4.3 a nm²", "abbreviations": {"hfac": "hexafluoroacetylacetonate, C5HO2F6"}, "face": "Ir(111)", "about": "Part of a network of reactions for the thermal atomic layer deposition of Ir on itself. The slab was cut from the crystal at rev-vdW-DF2's lattice (a = 3.859 Å), and is 11.1 Å thick, with its lowest 67% of atoms held. In rev-vdW-DF2's tests of this slab with Cl, CO and an adatom, a finer k-mesh than the energies' moved an energy of adsorption by up to 0.02 eV (1.0%), a wider cell (where the site was the same) by 0.05 eV (2.3%), and more held layers by 0.06 eV (2.9%), where the percentages are of those energies' mean size.", "method": "Plane-wave PAW DFT in our DFT code. rev-vdW-DF2 made the structures and vibrations, from starts that learned potentials proposed, and r²SCAN+rVV10, optB88-vdW and RPBE are single points on those structures. optB88-vdW is close kin to rev-vdW-DF2, so their agreement shows little. RPBE has no dispersion, so it binds large fragments too weakly, to the slab and to each other. A star marks what is adsorbed. Energies are electronic, with no zero-point energy unless they say so. PET-MAD ran with D3 dispersion. The slab is Ir150, with its lowest 100 atoms held, in a cell of 1.61 nm² by 30 Å, with a dipole correction. Its k-mesh is 2×2 shifted for structures and 3×3 shifted for energies, which are extrapolated from a Gaussian smearing of 0.2 eV. Each energy had a search for lower electronic states. rev-vdW-DF2's also tested for a magnet, and the other methods have spin only where it found one. In a bond or a structure the slab's atoms are marked (s) and the layer's (l), and z is from the slab's highest atom under the layer alone. Atoms count as bonded within 1.22 times the sum of their covalent radii plus 0.1 Å, and hollows of different stacking aren't told apart. Wavenumbers are with the slab held still, so by the reduced mass the stretch of a bond to one of its atoms is too low, by up to about half where that atom is much the lighter. The layer is held still too, so the stretch of a heavy atom's bond to one of its light atoms can be several times too low. The layer's copies are spectators, and whatever the equation names is added to them. Every structure has that same count, which stay whole on the slab but are arranged anew, and its energy is taken against the layer alone, as its own search arranged it, which needn't be the lowest way. What is added can squeeze the spectators into the rest of a small cell, which can cost more than on a wide face at this coverage. Only a metal atom that is added, bare or in a complex, may bond to spectators, and not if one of its ligands is their like. Any other bond to one counts as another species, and so as another step. Whether such a layer would form, or last at a process's temperature, isn't tested here. Each reactant and product is at its lowest found, in a cell of its own with the whole layer. But Ir(hfac)(CO)2* was sought by landing the free molecule, so a lower form may lie behind a barrier. A path may pass through such a form, and the values still count from the given one.", "the_layer_alone_in_rev-vdW-DF2": {"copies_by_their_bonds": {"C to 1 Ir": 7}}, "search": "The learned potential PET-MAD began 32 scans, tried tops in 128 further arrangements of the spectators, and refined the lowest. DFT tried 2 of its lowest paths, and a lower one may exist. Moves between sites, of the spectators too, are taken to be faster than the step.", "known_errors": ["Against 15 barriers of small molecules on Ru, Rh, Ir and NiAl, derived from measurements (three are those of functionals that match molecular beams, one of them RPBE), the mean absolute error was 0.41 eV (46% of the mean size) in rev-vdW-DF2, 0.50 (55%) in r²SCAN+rVV10, 0.35 (39%) in optB88-vdW and 0.16 (18%) in RPBE. On average rev-vdW-DF2 put the 7 from the gas 0.56 eV (77%) too low, the 5 splittings on the surface 0.29 eV (31%) too low and the 3 recombinations 0.28 eV (22%) too high. In rev-vdW-DF2, 29 differences between them of over 0.2 eV (0.87 on average) were 58% off, and 86% had the right sign. So rev-vdW-DF2 missed our pass mark (0.2 eV and 25%, with differences under 50% off and 85% right in sign). RPBE met it. Trends between faces are barely tested. No measured case had a halogen, a precursor or a large ligand, or was on Mo or a silicide.", "In all 26 whole reactions that were checked against tabulated enthalpies (of metal halides, carbonyls and RuO₄), all four methods put the way from the gaseous precursor to the film too far uphill, by a mean 1.6 to 1.9 eV a molecule (47% to 57% of the mean size). Their spread doesn't show this error, and how it's shared among the steps is unknown.", "That check is of clean faces. Among spectators only two values were checked, water's binding among O on Ru and CO's barrier to burning among O on Rh (with 0.44 of a layer, against the measured 0.5), and the mean absolute error was 0.18 eV (20% of the mean size) in rev-vdW-DF2, 0.33 (37%) in r²SCAN+rVV10, 0.18 (21%) in optB88-vdW and 0.27 (30%) in RPBE. These are too few for a pass.", "A lower arrangement may exist. A fragment that is no step's reactant has seldom had such a start.", "Of 161 random states and tops on covered faces, a search twice as long from another seed found one lower by over 0.1 eV for 29 (18%), by 1.12 eV at most, and only a higher one for 25. It found one for 1 of the 2 that had none.", "In 14 random cases with no spin in the narrower cells, VASP's r²SCAN+rVV10 gave the saddles' heights over their two ends within 0.008 eV of this program's on average (1.0% of their mean size), and 0.04 eV at worst."], "outcome": "The top is a saddle that was converged on DFT's forces, with a negative curvature along its mode. DFT relaxations from its two sides gave the structures before and after it. Those could stop at 0.05 eV/Å, so either may be a shelf and no true minimum.", "top_above_the_reactants_eV": {"covered": {"rev-vdW-DF2": 2.05, "r²SCAN+rVV10": 1.92, "optB88-vdW": 2.1, "RPBE": 3.01, "range": "1.09 eV, 48% of their mean size (0.18 eV without RPBE)"}, "clean": {"rev-vdW-DF2": 0.85, "r²SCAN+rVV10": 0.81, "optB88-vdW": 0.87, "RPBE": 0.88}}, "top_above_the_free_molecule_eV": {"covered": {"rev-vdW-DF2": 0.28, "r²SCAN+rVV10": -0.54, "optB88-vdW": 0.26, "RPBE": 4.36, "range": "4.90 eV, 360% of their mean size (0.82 eV without RPBE)", "signs": "differ"}, "clean": {"rev-vdW-DF2": -2.0, "r²SCAN+rVV10": -2.8, "optB88-vdW": -1.97, "RPBE": 0.81}}, "rise_of_the_top_from_the_clean_face_eV": {"rev-vdW-DF2": 2.29, "r²SCAN+rVV10": 2.27, "optB88-vdW": 2.23, "RPBE": 3.55, "range": "1.32 eV, 51% of their mean size (0.06 eV without RPBE)", "signs": "agree"}, "rates": {"about": "By transition-state theory, at kT/h over the highest in free energy of the top and the two sides, with no tunnelling, diffusion or count of equivalent paths. Where two fragments meet, a constant is per site, and is to be multiplied by both coverages. The adsorbate's atoms vibrate harmonically on a rigid slab, with imaginary modes and those under 50 cm⁻¹ raised to that, which understates the entropy of what is loosely bound. They leave out the layer's own vibrations and the entropy of its arrangements. The products apart have no energy here, so no rise to them is counted.", "°C": [200, 300, 400], "forward": {"rev-vdW-DF2_zero_point_change_to_the_top_eV": -0.04, "rev-vdW-DF2_prefactor_over_the_top_at_300_°C_per_s": "1.2e+12", "log10_rate_constant_per_s": {"rev-vdW-DF2": [-9.3, -5.6, -2.9], "r²SCAN+rVV10": [-8.0, -4.5, -2.0], "optB88-vdW": [-9.9, -6.0, -3.3], "RPBE": [-19.5, -14.0, -10.1], "range": [11.5, 9.5, 8.1], "range_without_RPBE": [1.9, 1.5, 1.3]}}, "from_the_gas": {"about": "Of an ideal gas that is trapped at every collision, and then either leaves or takes this step, on 15 sites a nm². It assumes a free way to where the path begins, which may be a ready hole in the layer, so the real chance may be orders of magnitude lower.", "collisions_per_site_and_s_at_10_Pa": [3800.0, 3400.0, 3200.0], "log10_chance_per_collision_if_the_way_in_is_free": {"rev-vdW-DF2": [-10.5, -10.0, -9.5], "r²SCAN+rVV10": [-1.8, -2.8, -3.4], "optB88-vdW": [-10.3, -9.7, -9.3], "RPBE": [-54.0, -45.9, -40.1], "range": [52.2, 43.1, 36.7], "range_without_RPBE": [8.7, 7.2, 6.1]}}}, "in_rev-vdW-DF2": {"apart": {"Ir(hfac)(CO)2*": "Ir to 3 Ir; C to 1 Ir (×2)"}, "along_the_path": {"before": {"eV_against_the_top_on_the_structures_mesh": -0.3, "parting_Ir1–O11_Å": 2.22, "bonded": "Ir to 3 Ir; O to 1 Ir; C to 1 Ir (×2)"}, "top": {"eV_against_the_top_on_the_structures_mesh": 0.0, "parting_Ir1–O11_Å": 2.49, "bonded": "Ir to 3 Ir; O to 1 Ir; C to 1 Ir (×2)"}, "after": {"eV_against_the_top_on_the_structures_mesh": -0.45, "parting_Ir1–O11_Å": 3.39, "bonded": "Ir to 3 Ir; O to 1 Ir; C to 1 Ir (×2)"}}, "at_the_top": {"bonds_to_the_slab_Å": {"Ir1–Ir(s)": [2.6, 2.64, 3.05], "O6–Ir(s)": [2.05], "C7–Ir(s)": [2.21], "C8–Ir(s)": [2.14]}, "own_bonds_Å": {"Ir1–C2": 1.84, "C2–O3": 1.16, "Ir1–C4": 1.88, "C4–O5": 1.15, "O6–C7": 1.38, "C7–C8": 1.55, "C8–C10": 1.48, "C10–O11": 1.23, "C10–C12": 1.57, "C12–F13": 1.35, "C12–F14": 1.35, "C12–F15": 1.35, "C7–C16": 1.54, "C16–F17": 1.35, "C16–F18": 1.35, "C16–F19": 1.36}, "bader_charge_e": -0.68, "bader_charges_e": {"Ir1": 0.52, "C2": 0.96, "O3": -1.1, "C4": 1.04, "O5": -1.08, "O6": -0.96, "C7": 0.5, "C8": -0.12, "C10": 0.93, "O11": -1.08, "C12": 1.75, "F13": -0.63, "F14": -0.61, "F15": -0.64, "C16": 1.72, "F17": -0.65, "F18": -0.65, "F19": -0.62}, "work_function_eV": {"the_layer_alone": 4.65, "with_it": 5.03}, "wavenumbers_cm-1": "45i 44 48 57 64 83 88 98 106 110 122 131 137 148 153 167 184 226 232 241 297 334 380 396 401 427 467 477 491 497 510 515 522 557 560 578 608 692 699 743 787 820 912 998 1020 1046 1083 1090 1108 1124 1170 1182 1318 1573 1961 2023 3006", "to_the_nearest_spectators_Å": ["F15–H(l) 2.30", "C4–H(l) 2.35", "F18–H(l) 2.39"], "structure_Å": "Ir1 0.00 0.00 2.05; C2 0.54 1.36 3.16; O3 0.82 2.17 3.95; C4 -1.31 -0.15 3.39; O5 -1.97 -0.15 4.33; O6 -2.54 -1.77 1.88; C7 -2.65 -3.14 1.97; C8 -1.28 -3.87 2.00; H9 -1.47 -4.92 2.23; C10 -0.25 -3.38 2.93; O11 0.31 -2.28 3.01; C12 0.21 -4.36 4.06; F13 1.48 -4.11 4.44; F14 -0.58 -4.19 5.15; F15 0.13 -5.66 3.70; C16 -3.38 -3.42 3.30; F17 -3.39 -4.73 3.63; F18 -4.66 -3.00 3.31; F19 -2.76 -2.77 4.32; Ir(s) 0.56 -1.37 -0.14; Ir(s) -0.83 1.08 -0.16; Ir(s) 1.89 0.97 -0.13; Ir(s) -2.20 -1.33 -0.10; Ir(s) -3.50 -3.73 0.02; Ir(s) -0.78 -3.76 -0.08; H(l) -0.69 -7.36 2.40; H(l) -2.61 1.51 2.36; H(l) -6.07 -4.87 2.81"}}, "notes": ["On the clean face, the reactants are still whole on both sides of the saddle, so it only changes how they're bound.", "In RPBE the reactant lies above the free molecule at this structure, so barriers and rates from that state mean little there."], "doubts": ["The barrier to getting through the layer from the gas has no estimate here, and may be what limits this step."], "run_times": ["a search for a fragment's layers with the learned potential PET-MAD (262 atoms): 10,130 s on 16 vCPUs (Intel Xeon).", "anneals by molecular dynamics, and relaxations with a learned potential, and not DFT (199 atoms): 53 s on one shared H100.", "relaxations with a learned potential, and not DFT (199 atoms): 1 s on one shared H100.", "rev-vdW-DF2 relaxation of a slab in our DFT code, 4 runs (199 atoms): 305 to 368 s each on 16 vCPUs (AMD EPYC, Intel Xeon).", "a run of our DFT code that needed more memory, 2 runs (199 atoms): 443 to 668 s each on 16 vCPUs (Intel Xeon).", "rev-vdW-DF2 single point on a slab in our DFT code, with a search for lower electronic states, 3 runs (199 to 218 atoms): 697 to 2,286 s each on 32 vCPUs (AMD EPYC, Intel Xeon).", "a search for a fragment's poses with the learned potential PET-MAD (169 atoms): 2,943 s on 16 vCPUs (AMD EPYC).", "a search for a step's saddles with the learned potential PET-MAD, 2 runs (169 to 218 atoms): 3,702 to 6,502 s each on 16 vCPUs (AMD EPYC, Intel Xeon).", "a search for a fragment's poses among spectators with the learned potential PET-MAD (218 atoms): 4,091 s on 16 vCPUs (AMD EPYC).", "rev-vdW-DF2 search for a saddle and its ends in our DFT code, with the learned potential PET-MAD choosing the steps (218 atoms): 3,401 s on 16 vCPUs (AMD EPYC).", "r²SCAN+rVV10 single point on a slab in our DFT code, with a search for lower electronic states (199 atoms): 1,973 s on 16 vCPUs (Intel Xeon).", "optB88-vdW single point on a slab in our DFT code, with a search for lower electronic states (199 atoms): 220 s on 16 vCPUs (AMD EPYC).", "RPBE single point on a slab in our DFT code, with a search for lower electronic states (199 atoms): 227 s on 16 vCPUs (AMD EPYC).", "rev-vdW-DF2 single point on a slab in our DFT code, with a search for lower electronic states (199 atoms): 99 s on 16 vCPUs (AMD EPYC).", "r²SCAN+rVV10 single point on a slab in our DFT code, with a search for lower electronic states (218 atoms): 431 s on 32 vCPUs (AMD EPYC).", "optB88-vdW single point on a slab in our DFT code, with a search for lower electronic states (218 atoms): 145 s on 32 vCPUs (AMD EPYC).", "RPBE single point on a slab in our DFT code, with a search for lower electronic states (218 atoms): 144 s on 32 vCPUs (AMD EPYC).", "rev-vdW-DF2 force constants of an adsorbate by finite differences in our DFT code, 4 runs (218 atoms): 1,437 to 4,207 s each on 16 vCPUs (AMD EPYC, Intel Xeon)."]}